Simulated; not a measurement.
{"formula": "Pt2Cu3Zn", "space_group": "P2_1/m", "property": "orbital make-up of the electronic states", "method": {"name": "r²SCAN, with Löwdin's projections of the states", "program": "our DFT code", "known_error": "In our tests on 61 crystals, our DFT code and VASP agreed within 0.05 eV on a centre and 1 point on a share nine times in ten, but another choice of orbitals often changes a share by 10 to 60% of itself, and typically moves a centre by 0.1 eV, or by 0.3 for an early metal's d and 0.7 for a metal's p."}, "notes": ["Our DFT code projects the states on free atoms' orbitals, made orthogonal by Löwdin's method, and our own script averages over energy, so counts and shares are approximate.", "A shell's centre is the mean energy of the middle 80% of its filled states, over all its element's atoms, and its marks are the means around their 10% and 90% points. Its count includes its share of the bonds, so a formally empty shell has one too.", "In our tests against measurement (in arXiv:1505.05245 and arXiv:2007.11150), r²SCAN put the d states of Zn and Cd 1.6 to 3.2 eV too high.", "Energies are from the Fermi level, and states are counted down to −12 eV, or −17 for Zn 3d. A shell may have gaps between its marks, so its centre is a mean and needn't be a level. Weight in a distant band can pull a mark far out, and the centre too.", "Densities of states are of both spins, and are converged to about 5%, except beside narrow peaks and in dips. Those at the Fermi level are averaged over about 0.1 eV, so beside a steep edge they take in its tail.", "These states are calculated without spin–orbit coupling, which would split Pt 5d."], "caution": "Some of these results are doubtful; see the notes after them.", "structure": {"cell": {"a": 5.273, "b": 3.78, "c": 7.902, "beta": 91.3}, "sites": [["Pt", "2e", 0.1351, 0.25, 0.4074], ["Pt", "2e", 0.6382, 0.25, 0.0919], ["Cu", "2e", 0.1329, 0.25, 0.0789], ["Cu", "2e", 0.6153, 0.25, 0.751], ["Cu", "2e", 0.6239, 0.25, 0.4223], ["Zn", "2e", 0.1162, 0.25, 0.7476]], "relaxed_in": "r²SCAN", "starting_structure": "a calculated one from the Alexandria database"}, "values": {"filled_shells": {"Pt 5d": {"electrons_per_atom": 9.3, "centre_eV": -3.28, "lower_mark_eV": -5.6, "upper_mark_eV": -1.1}, "Cu 3d": {"electrons_per_atom": 9.8, "centre_eV": -2.73, "lower_mark_eV": -4.4, "upper_mark_eV": -1.4}, "Zn 3d": {"electrons_per_atom": 10.0, "centre_eV": -7.45, "lower_mark_eV": -7.6, "upper_mark_eV": -6.4}}, "states_at_the_fermi_level_per_eV_per_atom": 0.32, "mean_states_per_eV_per_atom_in_ranges_from_the_fermi_level": {"−1.5 to 0 eV": 0.99, "−0.3 to 0 eV": 0.32, "0 to 0.3 eV": 0.35, "0 to 1.5 eV": 0.26}, "shares_at_the_fermi_level_percent": {"Pt 5d": 31, "Cu 3d": 21, "Zn 3d": 1, "the rest": 48}, "states_at_the_fermi_level_per_eV_per_atom_of_its_element": {"Pt 5d": 0.3, "Cu 3d": 0.13, "Zn 3d": 0.012}}, "ground_state": {"method": "r²SCAN", "program": "our DFT code", "energy_above_hull_meV_per_atom": 47, "magnetic_order": "none"}, "notes_on_the_results": {"notes": ["Within 1.5 eV of the Fermi level the density of states, per eV and atom and averaged over about 0.1 eV, is highest (2.30) at −1.30 eV. Within 1.5 eV of the Fermi level it is lowest (0.19) at +1.05 eV.", "The rest of the states lies in shells that aren't named, such as most elements' outer s, or in no orbital, as between the atoms. At the Fermi level it is so large that the named shells are a poor description. Most metals' empty p shells aren't projected on, so their neighbours' counts and shares take in part of that weight."]}, "run_times": {"this_property": ["Our DFT code, r²SCAN single point with density of states (12 atoms, 315 k-points, 1,989-point k-mesh for the density of states): 77 s on 16 vCPUs (Intel Xeon)."]}}